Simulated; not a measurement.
{"material": "amorphous Zr₅₃Hf₄₀La₇ oxynitride with 50% N", "nominal_atomic_percent": {"Hf": 15.55, "La": 2.72, "N": 30.56, "O": 30.56, "Zr": 20.61}, "how_its_cells_were_made": "The learned potential PET-MAD-S 1.6 cooled 6 melts of about 100 atoms (starting temperature 4500 K) at 98 to 99 K/ps, with its pressure corrected to DFT's, to 45% of their starting temperature, and then to 300 K in a few ps. VASP, in r²SCAN+rVV10 without spin, then relaxed each glass's atoms and volume at 0 K. Springs kept the hot anions from pairing. So fast a quench leaves more disorder than a real glass has, and the composition may really crystallise or unmix.", "cell": "Number 1 of 6. One cell's values scatter about the glass's.", "atoms_in_the_cell": {"Hf": 16, "La": 3, "N": 31, "O": 32, "Zr": 21}, "structure": {"method": "A learned potential's quench, last relaxed in r²SCAN+rVV10 by our DFT code.", "cubic_cell_side_angstrom": 11.042, "positions_angstrom": {"Hf": [[2.54, 3.38, 0.54], [3.0, 1.12, 2.82], [9.47, 0.32, 10.26], [10.32, 7.4, 3.42], [10.12, 8.45, 0.13], [4.88, 6.29, 7.42], [4.61, 6.58, 10.8], [1.55, 6.45, 1.1], [8.5, 10.54, 2.14], [0.25, 9.9, 8.04], [4.94, 6.98, 4.5], [5.16, 3.43, 5.22], [2.58, 3.98, 8.07], [2.4, 0.61, 9.96], [7.52, 6.07, 9.87], [10.76, 5.18, 9.78]], "La": [[7.93, 8.04, 6.79], [5.36, 2.22, 8.84], [10.75, 6.03, 6.54]], "N": [[4.13, 4.77, 3.99], [0.22, 0.73, 9.13], [3.42, 6.49, 6.0], [6.43, 5.41, 6.06], [10.2, 10.44, 0.91], [4.48, 10.94, 2.24], [9.77, 3.72, 8.64], [6.11, 7.28, 9.05], [4.11, 1.54, 4.66], [2.97, 2.77, 9.66], [9.64, 1.65, 5.98], [7.47, 10.76, 0.24], [0.54, 5.7, 2.77], [1.94, 1.23, 0.83], [6.31, 6.12, 3.25], [8.18, 7.78, 10.97], [0.4, 7.07, 10.36], [1.23, 10.41, 6.24], [6.27, 5.68, 0.58], [9.69, 2.12, 0.47], [6.56, 3.39, 3.69], [1.55, 2.54, 7.02], [6.91, 4.21, 9.03], [9.02, 6.95, 5.04], [6.85, 2.4, 6.49], [0.81, 4.52, 0.28], [7.15, 10.93, 5.22], [3.13, 7.51, 3.32], [5.49, 8.39, 0.65], [3.47, 5.24, 1.0], [9.6, 0.8, 3.33]], "O": [[5.53, 8.75, 3.39], [1.2, 5.42, 8.37], [0.68, 7.97, 7.66], [3.61, 5.86, 9.07], [3.73, 0.47, 7.76], [9.23, 3.55, 3.43], [9.7, 9.48, 9.39], [2.93, 7.84, 0.23], [9.09, 4.92, 11.02], [0.28, 8.03, 1.7], [8.26, 1.41, 8.96], [6.9, 0.73, 2.75], [9.51, 10.08, 6.78], [0.85, 7.21, 4.88], [1.81, 9.67, 9.42], [6.42, 2.54, 0.06], [9.28, 4.3, 5.75], [2.29, 10.13, 3.09], [3.77, 8.33, 8.26], [8.6, 8.63, 2.58], [0.59, 3.0, 2.63], [4.37, 3.89, 7.22], [3.86, 9.93, 5.46], [8.86, 6.29, 8.22], [5.66, 8.06, 6.25], [10.96, 9.29, 4.03], [6.57, 10.2, 8.14], [4.08, 2.63, 1.82], [1.01, 4.45, 5.28], [8.91, 6.02, 2.43], [4.47, 0.39, 10.39], [1.18, 1.28, 4.37]], "Zr": [[2.02, 7.53, 9.05], [5.26, 4.49, 2.17], [5.79, 0.83, 0.89], [1.96, 8.92, 4.68], [10.71, 2.17, 7.78], [10.91, 2.99, 4.61], [2.29, 5.68, 4.26], [2.58, 0.98, 6.08], [5.42, 10.71, 4.17], [7.98, 5.28, 4.22], [4.72, 9.68, 7.32], [10.54, 10.91, 5.08], [7.88, 1.91, 4.23], [7.88, 0.57, 6.96], [6.72, 9.08, 10.2], [10.25, 4.43, 1.81], [7.05, 7.35, 1.81], [7.78, 4.19, 7.18], [10.99, 1.19, 1.72], [3.82, 8.93, 1.96], [8.28, 3.12, 10.27]]}}, "density": {"method": "The volume that VASP's r²SCAN+rVV10 gave after the learned potential's quench.", "known_error": "It was 4% from the measured density (root mean square) in 45 oxide glasses and dense films.", "g_per_cm3": 7.57}, "thermal_conductivity": {"method": "Calculated by the harmonic theory of Allen and Feldman, in r²SCAN+rVV10 without spin, by our plane-wave PAW DFT code. That relaxed the cell's atoms again at its volume, to 0.003 eV/Å, and found its force constants by perturbation theory, at 500 eV and Γ. They were interpolated to 4×4×4 wavevectors, with the long-ranged forces of the Born charges. A mode's diffusivity sums its couplings to the others by the heat flux, and we gave that sum's delta function a Gaussian's standard deviation of 1.1 meV, which is four spacings of the lower half of the modes. The modes have Bose–Einstein statistics, and the structure is frozen at every temperature. Anharmonicity, the long free paths of sound waves, any electrons' heat and a film's interfaces are left out.", "known_error": "It usually reads low, and it failed its check on films. For about 55 bulk oxide glasses at room temperature, it gave a median 0.8 of the measured value, and 0.65 to 1.1 for eight in ten. About a quarter of those were measured as diffusivities, which we multiplied by our own heat capacities. For 19 oxide and nitride films the median was 0.8 too, but that range was 0.5 to 1.6, and it predicted the changes between one laboratory's films no better than assuming none. In–Zn and In–Ga–Zn oxides read 0.45 to 0.75, and no oxide of Hf or Zr could be checked. Other temperatures are nearly unchecked, and the cold values can be much lower still, as Si₃N₄'s was at 100 K.", "cautions": ["Some of these results are doubtful; see the notes after them."], "at_300_k_w_per_m_k": 0.862, "along_x_y_and_z_at_300_k_w_per_m_k": [0.854, 0.893, 0.838], "by_temperature_w_per_m_k": {"100 K": 0.426, "150 K": 0.591, "200 K": 0.713, "250 K": 0.8, "300 K": 0.862, "400 K": 0.938, "500 K": 0.98, "600 K": 1.0}, "notes_on_the_results": {"cautions": ["In this cell, the Bragg reflections are near or over our limit for a glass, so there may be some crystalline order."]}}, "dielectric_response": {"method": "Perturbation theory in r²SCAN+rVV10 by our DFT code, on a shifted 2×2×2 mesh, with the ions' part from the harmonic modes at Γ. One soft mode can dominate that part in a cell.", "known_error": "These weren't themselves checked against measurements. In 356 oxide cells both constants were a median 2% above those of a method in VASP, whose static constant erred by about 25% against measured oxides. That one was 1.6 to 1.8 times too high for five of nine films with much La or Zr, and only 0.4 to 0.6 of the four highest measured constants, those of Nb₂O₅, SrTa₂O₆, LaLuO₃ and a bismuth borate.", "electronic_dielectric_constant": 6.39, "static_dielectric_constant": 30.7, "mean_born_charges_e": {"Hf": 4.88, "La": 4.36, "N": -3.48, "O": -2.83, "Zr": 5.12}}, "run_times": ["r²SCAN+rVV10 relaxation, perturbation theory with a field and Allen–Feldman sums in our DFT code (103 atoms): 908 s on 16 vCPUs (AMD EPYC)."]}